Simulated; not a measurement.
{"formula": "RbBeCrTe3", "space_group": "Cmcm", "property": "electric field gradients and quadrupole couplings", "method": {"name": "r²SCAN+rVV10", "program": "dft", "known_error": "In our tests on 74 crystals, none a known magnet or with a U, 83 quadrupole couplings lay typically 10% from the measured ones, but small ones can be far off, and in four salts with nearly degenerate d orbitals Fe's Mössbauer splittings were mostly 1.6 to 3 times too large."}, "notes": ["The gradients are for atoms at rest. Vzz is the tensor's principal value of largest size. A coupling is the size of eQVzz/h, for the isotope's tabulated quadrupole moment Q (Stone, IAEA, INDC(NDS)-0833, 2021). A site's number counts its element's sites in the structure's order.", "Spin–orbit coupling is left out, which can move the gradients at and beside Te. In our tests it moved some heavy elements' by next to nothing, and Bi's in Bi₂Se₃ by over half.", "The gradients are those of the magnetic state, whose order, uneven filling of the orbitals or slight distortion can give a site a gradient or an asymmetry that the structure's symmetry forbids. Where it makes a site's atoms differ, the largest is given. An NQR line leaves out the hyperfine field of that order, which would split it.", "The remaining notes are on the crystal's structure and ground state.", "r²SCAN+rVV10 can give a metal moments that are too large, or that the real one lacks, and can choose the wrong order."], "caution": "Some of these results are doubtful; see the notes after them.", "structure": {"cell": {"a": 4.02, "b": 15.944, "c": 10.725}, "sites": [["Rb", "4c", 0, 0.2536, 0.25], ["Be", "4c", 0, 0.5379, 0.25], ["Cr", "4a", 0, 0, 0], ["Te", "4c", 0, 0.9446, 0.25], ["Te", "8f", 0, 0.3859, 0.5529]], "relaxed_in": "r²SCAN+rVV10", "starting_structure": "a calculated one from the Open Quantum Materials Database"}, "values": {"sites": {"Rb": {"Vzz_1e21_V_per_m2": 2.73, "asymmetry": 0.53, "Vzz_axis": "along a", "isotope": "87Rb", "quadrupole_coupling_size_MHz": 8.81, "highest_NQR_line_MHz": 4.61}, "Be": {"Vzz_1e21_V_per_m2": 0.15, "asymmetry": 0.76, "isotope": "9Be", "quadrupole_coupling_size_MHz": 0.196, "highest_NQR_line_MHz": 0.107}, "Cr": {"Vzz_1e21_V_per_m2": 2.11, "asymmetry": 0.56, "isotope": "53Cr", "quadrupole_coupling_size_MHz": 7.64, "highest_NQR_line_MHz": 4.02}, "Te1": {"Vzz_1e21_V_per_m2": -14.8, "asymmetry": 0.96}, "Te2": {"Vzz_1e21_V_per_m2": 5.93, "asymmetry": 0.29}}}, "ground_state": {"method": "r²SCAN+rVV10", "program": "dft", "energy_above_hull_meV_per_atom": 14, "magnetic_order": "ferromagnetic", "kind_of_order_is_decided_in_this_method": false}, "notes_on_the_results": {"notes": ["At Be, Cr, Te1 and Te2, a coarser mesh of k-points may change the gradient by up to a quarter, or by 0.04 × 10²¹ V/m² where it is small.", "Where the asymmetry is near 1, Vzz's sign and axis say little.", "The remaining notes are on the crystal's structure and ground state.", "The magnetic order is undecided, since the lowest states are too close to rank with confidence."]}, "run_times": {"this_property": ["r²SCAN+rVV10 single point with electric field gradients, 2 runs (12 atoms, spin-polarised): 38 s (640 k-points) and 71 s (288 k-points) on 16 vCPUs."]}}